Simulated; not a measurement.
{"step": "Si3H8* → SiH3SiH2SiH2* + H*", "face": "TiSi(210)", "about": "Part of a network of reactions for the thermal atomic layer deposition of TiSi on itself. The slab was cut from the crystal at rev-vdW-DF2's lattice (a = 6.520, b = 3.632, c = 4.994 Å), and is 8.2 Å thick, with its lowest 56% of atoms held and Si outermost. In rev-vdW-DF2 it had the lowest surface energy of 38 endings of 9 low-index faces that aren't polar, each in its smallest cell, at chemical potentials midway between those of the film's equilibria with its two neighbouring solids. In rev-vdW-DF2's tests of this slab with Cl, CO and an adatom, a finer k-mesh than the energies' moved an energy of adsorption by up to 0.005 eV (0.3%), a wider cell (where the site was the same) by 0.006 eV (0.4%), and more held layers by 0.03 eV (1.6%), where the percentages are of those energies' mean size.", "method": "Plane-wave PAW DFT in our DFT code. rev-vdW-DF2 made the structures and vibrations, from starts that learned potentials proposed, and r²SCAN+rVV10, optB88-vdW and RPBE are single points on those structures. optB88-vdW is close kin to rev-vdW-DF2, so their agreement shows little, and RPBE has no dispersion, so it binds large fragments too weakly. A star marks what is adsorbed. Each fragment is alone in its cell on a clean face, where a film that grows is crowded and rough. Energies are electronic, with no zero-point energy unless they say so. The slab is Ti32Si32, with its lowest 36 atoms held, in a cell of 0.97 nm² by 25 Å, with a dipole correction. Its k-mesh is 2×2 shifted for structures and 3×3 shifted for energies, which are extrapolated from a Gaussian smearing of 0.2 eV. Each energy had a search for lower electronic states. rev-vdW-DF2's also tested for a magnet, and the other methods have spin only where it found one. Wavenumbers are with the slab held still, so by the reduced mass the stretch of a bond to one of its atoms is too low, by up to about half where that atom is much the lighter. Reactants and products are each at their lowest found, and apart, from runs that aren't among those timed here. For a metal complex that any cycle doses, a whole silane, H2, O2, O3 and N2O, that is only among the forms in which it lands from the gas. Free molecules and solids were relaxed in rev-vdW-DF2 too, in cells and meshes of their own, and each method has one cutoff for them and the slab. Atoms count as bonded within 1.22 times the sum of their covalent radii plus 0.1 Å, and hollows of different stacking aren't told apart.", "search": "The learned potential PET-MAD began 18 scans and 40 guesses with the bonds half made, and refined the lowest, which it also tried at 24 other places. Another learned potential climbed from 32 copies of the lowest tops. DFT tried 3 of the lowest paths, and a lower one may exist. Moves between sites and conformers are taken to be faster than the step. One calculator jumped between all these structures, which is the likely cause of any warning on its trajectory's energy.", "known_errors": ["Against 15 barriers of small molecules on Ru, Rh, Ir and NiAl, derived from measurements (three are those of functionals that match molecular beams, one of them RPBE), the mean absolute error was 0.41 eV (46% of the mean size) in rev-vdW-DF2, 0.50 (55%) in r²SCAN+rVV10, 0.35 (39%) in optB88-vdW and 0.16 (18%) in RPBE. On average rev-vdW-DF2 put the 7 from the gas 0.56 eV (77%) too low, the 5 splittings on the surface 0.29 eV (31%) too low and the 3 recombinations 0.28 eV (22%) too high. In rev-vdW-DF2, 29 differences between them of over 0.2 eV (0.87 on average) were 58% off, and 86% had the right sign. So rev-vdW-DF2 missed our pass mark (0.2 eV and 25%, with differences under 50% off and 85% right in sign). RPBE met it. Trends between faces are barely tested. No measured case had a halogen, a precursor or a large ligand, or was on Mo or a silicide.", "A random 162 steps were searched again on PET-MAD alone, about three times as hard and from another seed. In rev-vdW-DF2 its top was over 0.1 eV lower (about 14% of a typical barrier) in 24, and that much higher in 11. Only 10 of the lower ones were converged saddles that lead to the products, and those were at most 0.5 eV lower.", "As a test of the program alone, VASP made r²SCAN+rVV10 single points on the same structures for 1099 steps of smaller fragments without spin. Its barriers differed from our DFT code's by a mean 0.004 eV (0.6% of their mean size), and by at most 0.03."], "outcome": "The top is a saddle that was converged on DFT's forces, with a negative curvature along its mode. DFT relaxations from its two sides gave the structures before and after it. Those could stop at 0.05 eV/Å, so either may be a shelf and no true minimum.", "top_above_the_reactants_eV": {"rev-vdW-DF2": 0.13, "r²SCAN+rVV10": 0.17, "optB88-vdW": 0.28, "RPBE": 0.27, "range": "0.15 eV, 71% of their mean size (0.15 eV without RPBE)"}, "top_above_the_free_molecule_eV": {"rev-vdW-DF2": -2.28, "r²SCAN+rVV10": -2.27, "optB88-vdW": -1.94, "RPBE": -0.67, "range": "1.61 eV, 90% of their mean size (0.34 eV without RPBE)", "signs": "agree"}, "rates": {"about": "By transition-state theory, at kT/h over the highest in free energy of the top and the two sides, with no tunnelling, diffusion or count of equivalent paths. Where two fragments meet, a constant is per site, and is to be multiplied by both coverages. The adsorbate's atoms vibrate harmonically on a rigid slab, with imaginary modes and those under 50 cm⁻¹ raised to that, which understates the entropy of what is loosely bound.", "°C": [200, 300, 400], "forward": {"rev-vdW-DF2_zero_point_change_to_the_top_eV": -0.09, "rev-vdW-DF2_prefactor_over_the_top_at_300_°C_per_s": "2.8e+12", "log10_rate_constant_per_s": {"rev-vdW-DF2": [12.0, 12.1, 12.2], "r²SCAN+rVV10": [11.5, 11.7, 11.9], "optB88-vdW": [10.4, 10.7, 11.0], "RPBE": [10.5, 10.8, 11.1], "range": [1.6, 1.4, 1.2], "range_without_RPBE": [1.6, 1.4, 1.2]}}, "backward": {"rev-vdW-DF2_zero_point_change_to_the_top_eV": -0.04, "rev-vdW-DF2_prefactor_over_the_top_at_300_°C_per_s": "1.1e+13", "log10_rate_constant_per_s": {"rev-vdW-DF2": [8.5, 9.3, 9.9], "r²SCAN+rVV10": [7.8, 8.7, 9.4], "optB88-vdW": [8.1, 9.0, 9.6], "RPBE": [8.1, 9.0, 9.6], "range": [0.7, 0.6, 0.5], "range_without_RPBE": [0.7, 0.6, 0.5]}}, "from_the_gas": {"about": "Of an ideal gas that is trapped at every collision, and then either leaves or takes this step, on 15 sites a nm².", "collisions_per_site_and_s_at_10_Pa": [8400.0, 7600.0, 7000.0], "log10_chance_per_collision": {"rev-vdW-DF2": [0.0, 0.0, 0.0], "r²SCAN+rVV10": [0.0, 0.0, 0.0], "optB88-vdW": [0.0, 0.0, 0.0], "RPBE": [-0.2, -1.0, -1.8], "range": [0.2, 1.0, 1.8], "range_without_RPBE": [0.0, 0.0, 0.0]}}}, "in_rev-vdW-DF2": {"apart": {"Si3H8*": "Si to 1 Si and 2 Ti (×2); H to 1 Ti (×3); Si to 1 Ti", "H*": "H to 1 Si and 2 Ti", "SiH3SiH2SiH2*": "Si to 1 Si and 1 Ti; H to 1 Ti (×3); Si to 1 Si and 2 Ti (×2)"}, "along_the_path": {"before": {"eV_against_the_top_on_the_structures_mesh": -0.12, "parting_Si8–H9_Å": 1.64, "bonded": "Si to 1 Si and 2 Ti (×3); H to 1 Ti (×4)"}, "top": {"eV_against_the_top_on_the_structures_mesh": 0.0, "parting_Si8–H9_Å": 1.76, "bonded": "Si to 1 Si and 2 Ti (×3); H to 1 Ti (×4)"}, "after": {"eV_against_the_top_on_the_structures_mesh": -0.15, "parting_Si8–H9_Å": 2.5, "bonded": "Si to 1 Si and 2 Ti (×3); H to 1 Ti (×3); H to 1 Si and 2 Ti"}}, "at_the_top": {"bonds_to_the_slab_Å": {"Si1–Ti(s)": [2.68, 2.7], "Si1–Si(s)": [2.86], "H4–Ti(s)": [1.89], "Si5–Ti(s)": [2.66, 2.76], "Si5–Si(s)": [2.85], "H7–Ti(s)": [1.86], "Si8–Ti(s)": [2.71, 2.72], "Si8–Si(s)": [2.71], "H9–Ti(s)": [1.84], "H11–Ti(s)": [1.91]}, "own_bonds_Å": {"Si1–H2": 1.51, "Si1–H3": 1.51, "Si1–H4": 1.61, "Si1–Si5": 2.69, "Si5–H6": 1.51, "Si5–H7": 1.63, "Si5–Si8": 2.45, "Si8–H9": 1.76, "Si8–H10": 1.51, "Si8–H11": 1.63}, "bader_charge_e": -1.28, "bader_charges_e": {"Si1": 1.51, "Si5": 0.9, "Si8": 1.24}, "work_function_eV": {"clean": 4.59, "with_it": 4.89}, "d_band_centre_of_the_bonded_atoms_when_clean_eV": 1.04, "largest_move_of_a_slab_atom_Å": 0.27, "wavenumbers_cm-1": "372i 112 132 167 193 222 238 256 273 347 428 453 482 552 588 616 644 668 685 788 831 900 1229 1277 1301 1382 1438 1455 1529 2041 2054 2059 2064", "structure_Å": "Si1 0.00 0.00 1.66; H2 0.36 1.06 2.67; H3 -0.22 -1.25 2.48; H4 -1.54 0.43 1.49; Si5 2.67 0.27 1.60; H6 2.53 -0.35 2.96; H7 4.20 -0.31 1.50; Si8 3.48 2.58 1.50; H9 4.92 1.84 0.82; H10 4.16 2.98 2.78; H11 2.34 3.75 1.55; Ti(s) 1.25 -0.44 -0.66; Ti(s) -1.60 0.80 -0.37; Si(s) 0.50 2.18 -0.12; Si(s) 2.69 1.62 -0.91; Ti(s) 4.42 -0.23 -0.35; Ti(s) 4.98 2.79 -0.76; Ti(s) 2.20 4.13 -0.32"}}, "doubts": ["Some of these results are doubtful; see the notes after them."], "notes_on_the_results": {"doubts": ["On PET-MAD the molecule broke as it landed in 12 of 112 tries, so it probably also has a faster way to split than this one."]}, "run_times": ["a search for a fragment's poses with the learned potential PET-MAD (75 atoms): 901 s on 16 vCPUs (AMD EPYC).", "a search for a step's saddles with the learned potential PET-MAD (75 atoms): 422 s on 16 vCPUs (Intel Xeon).", "rev-vdW-DF2 search for a saddle and its ends in our DFT code, with the learned potential PET-MAD choosing the steps (75 atoms): 653 s on 16 vCPUs (Intel Xeon).", "rev-vdW-DF2 relaxation of a slab in our DFT code (64 atoms): 52 s on 16 vCPUs (Intel Xeon).", "rev-vdW-DF2 single point on a slab in our DFT code, with a search for lower electronic states, 3 runs (64 to 75 atoms): 60 to 593 s each on 16 vCPUs (AMD EPYC, Intel Xeon).", "r²SCAN+rVV10 single point on a slab in our DFT code, with a search for lower electronic states, 2 runs (64 to 75 atoms): 346 to 475 s each on 16 vCPUs (Intel Xeon).", "optB88-vdW single point on a slab in our DFT code, with a search for lower electronic states, 2 runs (64 to 75 atoms): 31 to 72 s each on 16 vCPUs (AMD EPYC, Intel Xeon).", "RPBE single point on a slab in our DFT code, with a search for lower electronic states, 2 runs (64 to 75 atoms): 32 to 67 s each on 16 vCPUs (Intel Xeon).", "searches for saddles and their ends with a learned potential, and not DFT (75 atoms): 26 s on one shared H100.", "rev-vdW-DF2 force constants of an adsorbate by finite differences in our DFT code, 2 runs (75 atoms): 690 to 814 s each on 16 vCPUs (Intel Xeon)."]}